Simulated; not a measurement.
{"series": "Ions by the loss of Cl from M(vinyl)Cl3, in the gas", "what_changes": "the central atom, M", "about": "These values are gathered from the members' own records, and the series may have further members that aren't given here. A pair of members is compared in the methods that have both. The methods disagree on it if two put it in opposite orders, each by more than any stated margin, and it's otherwise too close to tell if one is within that margin. Signs are counted likewise. A percentage is null where the mean size is within the margin. Agreement between methods doesn't show that they're right.", "quantities": [{"quantity": "the threshold at 0 K of dissociative attachment, with the electron on what is lost, in eV", "methods_and_checks": ["A threshold is the least energy that an electron has to bring for the parts at rest, with no barrier or resonance calculated, and a negative one means that the step gives out energy. Single points in PySCF, in a triple-zeta basis with diffuse functions (quadruple zeta for CCSD(T)), on ωB97X-D3(BJ) structures, with a shared spin–orbit shift and, unless the value is vertical, zero-point energy. A member may never have been made. Each ion has the lowest form that any start reached. Other isomers weren't searched for, and may lie lower. Thresholds of attachment aren't checked against measurements."], "members": [{"member": "e⁻ + Ti(vinyl)Cl3 → Ti(vinyl)Cl2 + Cl⁻", "note": "Ti(vinyl)Cl2 has 1 further Ti–C contact at a bonding distance (2.34 Å) and 1 further Ti–H contact at a bonding distance (2.09 Å). ωB97M-V is 0.37 eV from CCSD(T) for this value, so the main value is unsure.", "ωB97M-V": 0.22, "PBE0-D3(BJ)": 0.44, "r²SCAN-D4": 0.69, "B2GP-PLYP-D3(BJ)": 0.66, "CCSD(T)": 0.6}, {"member": "e⁻ + Zr(vinyl)Cl3 → Zr(vinyl)Cl2 + Cl⁻", "note": "Zr(vinyl)Cl3 has 1 further Zr–C contact at a bonding distance (2.60 Å). Zr(vinyl)Cl2 has 1 further Zr–C contact at a bonding distance (2.49 Å) and 1 further Zr–H contact at a bonding distance (2.22 Å).", "ωB97M-V": 1.3, "PBE0-D3(BJ)": 1.34, "r²SCAN-D4": 1.36, "B2GP-PLYP-D3(BJ)": 1.46, "CCSD(T)": 1.38}, {"member": "e⁻ + Hf(vinyl)Cl3 → Hf(vinyl)Cl2 + Cl⁻", "note": "Hf(vinyl)Cl2 has 1 further Hf–C contact at a bonding distance (2.52 Å) and 1 further Hf–H contact at a bonding distance (2.27 Å).", "ωB97M-V": 1.66, "PBE0-D3(BJ)": 1.68, "r²SCAN-D4": 1.67, "B2GP-PLYP-D3(BJ)": 1.8, "CCSD(T)": 1.71}, {"member": "e⁻ + V(vinyl)Cl3 → V(vinyl)Cl2 + Cl⁻", "note": "V(vinyl)Cl2 has 1 further V–C contact at a bonding distance (2.24 Å) and 1 further V–H contact at a bonding distance (1.96 Å). ωB97M-V is 0.41 eV from CCSD(T) for this value, so the main value is unsure. CCSD(T) is unsure, since its triples move it by 0.61 eV for this value.", "ωB97M-V": -0.57, "PBE0-D3(BJ)": -0.31, "r²SCAN-D4": 0.0, "B2GP-PLYP-D3(BJ)": -0.06, "CCSD(T)": -0.15}, {"member": "e⁻ + Si(vinyl)Cl3 → Si(vinyl)Cl2 + Cl⁻", "ωB97M-V": 1.24, "PBE0-D3(BJ)": 1.1, "r²SCAN-D4": 1.03, "B2GP-PLYP-D3(BJ)": 1.17, "CCSD(T)": 1.23}], "agreement": {"margin": 0.05, "all methods": {"on_each_member's_sign": {"agree": 4, "disagree": 0, "too_close_to_tell": 1}, "on_each_pair's_order": {"agree": 10, "disagree": 0}}, "PBE0-D3(BJ) against ωB97M-V": {"on_each_member's_sign": {"agree": 5, "disagree": 0}, "on_each_pair's_order": {"agree": 10, "disagree": 0}, "mean_difference": 0.08, "mean_absolute_difference_as_percent_of_the_mean_size": 13.6, "mean_absolute_difference_in_changes_between_members_as_percent_of_their_mean_size": 18.1}, "r²SCAN-D4 against ωB97M-V": {"on_each_member's_sign": {"agree": 4, "disagree": 0, "too_close_to_tell": 1}, "on_each_pair's_order": {"agree": 10, "disagree": 0}, "mean_difference": 0.18, "mean_absolute_difference_as_percent_of_the_mean_size": 26.5, "mean_absolute_difference_in_changes_between_members_as_percent_of_their_mean_size": 36.5}, "B2GP-PLYP-D3(BJ) against ωB97M-V": {"on_each_member's_sign": {"agree": 5, "disagree": 0}, "on_each_pair's_order": {"agree": 10, "disagree": 0}, "mean_difference": 0.236, "mean_absolute_difference_as_percent_of_the_mean_size": 26.5, "mean_absolute_difference_in_changes_between_members_as_percent_of_their_mean_size": 26.4}, "CCSD(T) against ωB97M-V": {"on_each_member's_sign": {"agree": 5, "disagree": 0}, "on_each_pair's_order": {"agree": 10, "disagree": 0}, "mean_difference": 0.184, "mean_absolute_difference_as_percent_of_the_mean_size": 18.8, "mean_absolute_difference_in_changes_between_members_as_percent_of_their_mean_size": 21.5}}}, {"quantity": "the threshold at 0 K of dissociative ionisation, in eV", "methods_and_checks": ["A threshold is the least energy that an electron has to bring for the parts at rest, with no barrier or resonance calculated, and a negative one means that the step gives out energy. Single points in PySCF, in a triple-zeta basis with diffuse functions (quadruple zeta for CCSD(T)), on ωB97X-D3(BJ) structures, with a shared spin–orbit shift and, unless the value is vertical, zero-point energy. A member may never have been made. Each ion has the lowest form that any start reached. Other isomers weren't searched for, and may lie lower. The check that follows covers only the members that are marked as within it. On 16 measured thresholds of dissociative ionisation (of halomethanes, three hydrides and three carbonyls), ωB97M-V is off by a mean of 0.25 eV (2.1%), which passes the limit of 3% that was set beforehand, as do its trends."], "members": [{"member": "e⁻ + Ti(vinyl)Cl3 → Ti(vinyl)Cl2⁺ + Cl + 2 e⁻", "ωB97M-V": 11.82, "PBE0-D3(BJ)": 11.83, "r²SCAN-D4": 11.9, "B2GP-PLYP-D3(BJ)": 11.87, "CCSD(T)": 11.91}, {"member": "e⁻ + Zr(vinyl)Cl3 → Zr(vinyl)Cl2⁺ + Cl + 2 e⁻", "note": "Zr(vinyl)Cl3 has 1 further Zr–C contact at a bonding distance (2.60 Å).", "ωB97M-V": 11.93, "PBE0-D3(BJ)": 11.87, "r²SCAN-D4": 11.93, "B2GP-PLYP-D3(BJ)": 11.96, "CCSD(T)": 11.96}, {"member": "e⁻ + Hf(vinyl)Cl3 → Hf(vinyl)Cl2⁺ + Cl + 2 e⁻", "ωB97M-V": 12.16, "PBE0-D3(BJ)": 12.12, "r²SCAN-D4": 12.18, "B2GP-PLYP-D3(BJ)": 12.2, "CCSD(T)": 12.19}, {"member": "e⁻ + V(vinyl)Cl3 → V(vinyl)Cl2⁺ + Cl + 2 e⁻", "note": "The methods disagree on the spin of V(vinyl)Cl2⁺: the quartet is lower in ωB97M-V, by up to 0.05 eV. The relaxed V(vinyl)Cl2⁺ is taken as the doublet in every method.", "ωB97M-V": 11.47, "PBE0-D3(BJ)": 11.48, "r²SCAN-D4": 11.51, "B2GP-PLYP-D3(BJ)": 11.44, "CCSD(T)": 11.47}, {"member": "e⁻ + Si(vinyl)Cl3 → Si(vinyl)Cl2⁺ + Cl + 2 e⁻", "ωB97M-V": 11.8, "PBE0-D3(BJ)": 11.79, "r²SCAN-D4": 11.81, "B2GP-PLYP-D3(BJ)": 11.73, "CCSD(T)": 11.86}], "agreement": {"margin": 0.05, "all methods": {"on_each_member's_sign": {"agree": 5, "disagree": 0}, "on_each_pair's_order": {"agree": 8, "disagree": 0, "too_close_to_tell": 2}}, "PBE0-D3(BJ) against ωB97M-V": {"on_each_member's_sign": {"agree": 5, "disagree": 0}, "on_each_pair's_order": {"agree": 8, "disagree": 0, "too_close_to_tell": 2}, "mean_difference": -0.018, "mean_absolute_difference_as_percent_of_the_mean_size": 0.2, "mean_absolute_difference_in_changes_between_members_as_percent_of_their_mean_size": 12.6}, "r²SCAN-D4 against ωB97M-V": {"on_each_member's_sign": {"agree": 5, "disagree": 0}, "on_each_pair's_order": {"agree": 8, "disagree": 0, "too_close_to_tell": 2}, "mean_difference": 0.03, "mean_absolute_difference_as_percent_of_the_mean_size": 0.3, "mean_absolute_difference_in_changes_between_members_as_percent_of_their_mean_size": 12.6}, "B2GP-PLYP-D3(BJ) against ωB97M-V": {"on_each_member's_sign": {"agree": 5, "disagree": 0}, "on_each_pair's_order": {"agree": 9, "disagree": 0, "too_close_to_tell": 1}, "mean_difference": 0.004, "mean_absolute_difference_as_percent_of_the_mean_size": 0.4, "mean_absolute_difference_in_changes_between_members_as_percent_of_their_mean_size": 20.5}, "CCSD(T) against ωB97M-V": {"on_each_member's_sign": {"agree": 5, "disagree": 0}, "on_each_pair's_order": {"agree": 8, "disagree": 0, "too_close_to_tell": 2}, "mean_difference": 0.042, "mean_absolute_difference_as_percent_of_the_mean_size": 0.4, "mean_absolute_difference_in_changes_between_members_as_percent_of_their_mean_size": 13.9}}}, {"quantity": "the threshold at 0 K of dissociative attachment, with the electron on what remains, in eV", "methods_and_checks": ["A threshold is the least energy that an electron has to bring for the parts at rest, with no barrier or resonance calculated, and a negative one means that the step gives out energy. Single points in PySCF, in a triple-zeta basis with diffuse functions (quadruple zeta for CCSD(T)), on ωB97X-D3(BJ) structures, with a shared spin–orbit shift and, unless the value is vertical, zero-point energy. A member may never have been made. Each ion has the lowest form that any start reached. Other isomers weren't searched for, and may lie lower. Thresholds of attachment aren't checked against measurements."], "members": [{"member": "e⁻ + Ti(vinyl)Cl3 → Ti(vinyl)Cl2⁻ (rearranged) + Cl", "note": "Ti(vinyl)Cl2⁻ has 1 stretched or broken Ti–H bond (3.23 Å). So this value isn't comparable with an intact ion's. ωB97M-V is 0.49 eV from CCSD(T) for this value, so the main value is unsure. CCSD(T) is unsure, since its triples move it by 0.82 eV for this value.", "ωB97M-V": 2.19, "PBE0-D3(BJ)": 2.43, "r²SCAN-D4": 2.87, "B2GP-PLYP-D3(BJ)": 2.71, "CCSD(T)": 2.68}, {"member": "e⁻ + Zr(vinyl)Cl3 → Zr(vinyl)Cl2⁻ (rearranged) + Cl", "note": "Zr(vinyl)Cl3 has 1 further Zr–C contact at a bonding distance (2.60 Å). Zr(vinyl)Cl2⁻ has 1 stretched or broken C–H bond (2.83 Å). So this value isn't comparable with an intact ion's.", "ωB97M-V": 2.58, "PBE0-D3(BJ)": 2.7, "r²SCAN-D4": 2.77, "B2GP-PLYP-D3(BJ)": 2.68, "CCSD(T)": 2.55}, {"member": "e⁻ + Hf(vinyl)Cl3 → Hf(vinyl)Cl2⁻ + Cl", "ωB97M-V": 4.0, "PBE0-D3(BJ)": 3.92, "r²SCAN-D4": 3.98, "B2GP-PLYP-D3(BJ)": 3.96, "CCSD(T)": 3.84}, {"member": "e⁻ + V(vinyl)Cl3 → V(vinyl)Cl2⁻ (rearranged) + Cl", "note": "V(vinyl)Cl2⁻ has 1 stretched or broken V–H bond (3.19 Å). So this value isn't comparable with an intact ion's. ωB97M-V is 0.52 eV from CCSD(T) for this value, so the main value is unsure. CCSD(T) is unsure, since its triples move it by 1.04 eV for this value.", "ωB97M-V": 0.73, "PBE0-D3(BJ)": 1.05, "r²SCAN-D4": 1.6, "B2GP-PLYP-D3(BJ)": 1.26, "CCSD(T)": 1.25}, {"member": "e⁻ + Si(vinyl)Cl3 → Si(vinyl)Cl2⁻ + Cl", "ωB97M-V": 2.42, "PBE0-D3(BJ)": 2.46, "r²SCAN-D4": 2.53, "B2GP-PLYP-D3(BJ)": 2.44, "CCSD(T)": 2.42}], "agreement": {"margin": 0.05, "all methods": {"on_each_member's_sign": {"agree": 5, "disagree": 0}, "on_each_pair's_order": {"agree": 8, "disagree": 2}}, "PBE0-D3(BJ) against ωB97M-V": {"on_each_member's_sign": {"agree": 5, "disagree": 0}, "on_each_pair's_order": {"agree": 9, "disagree": 0, "too_close_to_tell": 1}, "mean_difference": 0.128, "mean_absolute_difference_as_percent_of_the_mean_size": 6.7, "mean_absolute_difference_in_changes_between_members_as_percent_of_their_mean_size": 14.4}, "r²SCAN-D4 against ωB97M-V": {"on_each_member's_sign": {"agree": 5, "disagree": 0}, "on_each_pair's_order": {"agree": 8, "disagree": 2}, "mean_difference": 0.366, "mean_absolute_difference_as_percent_of_the_mean_size": 15.7, "mean_absolute_difference_in_changes_between_members_as_percent_of_their_mean_size": 33.9}, "B2GP-PLYP-D3(BJ) against ωB97M-V": {"on_each_member's_sign": {"agree": 5, "disagree": 0}, "on_each_pair's_order": {"agree": 8, "disagree": 1, "too_close_to_tell": 1}, "mean_difference": 0.226, "mean_absolute_difference_as_percent_of_the_mean_size": 10.2, "mean_absolute_difference_in_changes_between_members_as_percent_of_their_mean_size": 23.7}, "CCSD(T) against ωB97M-V": {"on_each_member's_sign": {"agree": 5, "disagree": 0}, "on_each_pair's_order": {"agree": 8, "disagree": 2}, "mean_difference": 0.164, "mean_absolute_difference_as_percent_of_the_mean_size": 10.1, "mean_absolute_difference_in_changes_between_members_as_percent_of_their_mean_size": 27.1}}}]}